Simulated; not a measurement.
{"formula": "ZnGa2Se4", "space_group": "P-42m", "property": "point defect", "of": {"defect": "Zn vacancy"}, "method": {"name": "r²SCAN supercell at one k-point, searched from several starting structures in PBEsol, corrected for its size, and set against HSE06's band edges", "program": "VASP 6.6.1, with our DFT code for the band edges and the permittivity, and pydefect 0.10.1 for the correction", "known_error": "This sort of defect wasn't checked systematically, but donors' levels deeper than 0.1 eV were 0.4 eV from measured ones on average, and anion vacancies' 0.6 eV, and localised holes were up to 0.8 eV too deep; formation energies were 0.5 eV off for Schottky and Frenkel pairs, nearly all in halides, and a like calculation of neutral oxygen vacancies was 0.8 eV off."}, "notes": ["Charges from +2 to −2 were calculated, in a supercell of 56 atoms whose images lie 11.3 Å apart. There, at one mean-value k-point, away from Γ, VASP relaxed 26 defect structures with PBEsol, and then, with r²SCAN, the best at each charge that the defect held. A relaxation stops, often at its first step in the second functional, once it is predicted to gain under 4 meV more in the first or 8 meV in the second, and that gain is counted. One that runs out of steps may have up to 50 meV left. The size correction (after Kumagai and Oba) uses a static permittivity of 9.9 to 10.2 by axis.", "The remaining notes are on the crystal's structure and ground state.", "The gap in r²SCAN is typically 20 to 30% too narrow, by our tests."], "caution": "Some of these results are doubtful; see the notes after them.", "structure": {"cell": {"a": 5.463, "c": 5.635}, "sites": [["Zn", "1a", 0, 0, 0], ["Ga", "2f", 0.5, 0, 0.5], ["Se", "4n", 0.2659, 0.2659, 0.2394]], "relaxed_in": "r²SCAN", "starting_structure": "a calculated one from the Alexandria database"}, "values": {"host_band_gap_eV": 2.17, "stable_charges": [2, 1, 0, -1, -2], "transition_levels": [{"charges": "+2/+1", "above_valence_band_eV": 0.41, "below_conduction_band_eV": 1.77}, {"charges": "+1/0", "above_valence_band_eV": 0.6, "below_conduction_band_eV": 1.58}, {"charges": "0/-1", "above_valence_band_eV": null, "below_conduction_band_eV": null}, {"charges": "-1/-2", "above_valence_band_eV": 1.43, "below_conduction_band_eV": 0.74, "kind": "hole localised at the defect"}], "formation_energy_with_fermi_level_at_valence_band_top_eV": {"+2": 0.15, "+1": 0.56, "0": 1.16, "-1": 1.88, "-2": 3.31}, "formation_energy_with_fermi_level_in_mid_gap_eV": 0.79, "growth_for_these_energies": {"favours_the_defect": "most", "chemical_potentials_from_elements_at_0_K_eV": {"Zn": -1.82}, "in_equilibrium_with": ["elemental Se", "solid Ga₂Se₃ from the Materials Project"]}, "opposite_growth": {"chemical_potentials_from_elements_at_0_K_eV": {"Zn": -0.83}, "in_equilibrium_with": ["solid ZnSe from the Materials Project", "solid GaSe from the Materials Project"], "adds_to_formation_energy_eV": 0.99}, "unpaired_electrons": {"+2": 0, "+1": 1, "0": null, "-1": 1, "-2": 0}, "capture_of_a_carrier": {"charge_before": -1, "captures": "electron", "zero_phonon_line_eV": 0.74, "relaxation_energy_eV": 0.51, "mean_phonon_energy_meV": 21, "huang_rhys_factor": 24.1, "classical_barrier_to_nonradiative_capture_eV": 0.03, "emission_peak_if_radiative_eV": null, "emission_width_at_300_K_eV": null}}, "ground_state": {"method": "r²SCAN", "program": "our DFT code", "energy_above_hull_meV_per_atom": 9, "magnetic_order": "none"}, "notes_on_the_results": {"notes": ["Aligned by the mean electrostatic potential, HSE06's valence-band top lies 0.29 eV below r²SCAN's, and its conduction-band bottom 0.22 eV above r²SCAN's, whose gap is 1.67 eV with the supercell's settings. Unless it is said below, a deep level stays put while those edges move, so its depth changes by that edge's shift.", "The level (0/−1) isn't settled, since if the localised hole comes out too deep, it comes out too near the valence band. The crossing (0/−2) doesn't depend on that, and lies 1.08 eV above the valence-band top. At the level (−1/−2) the hole is localised on a pair of Se that were 3.84 Å apart. Its energy is taken from the orbital that it empties, in the distorted cell with that orbital filled, since r²SCAN would spread it out, and moves with the valence-band top from r²SCAN to HSE06.", "At a charge of −2, its 4 nearest Se (at first 2.46 Å away) move about 0.1 Å inwards. At a charge of 0, its 4 nearest Se (at first 2.46 Å away) move by 0.1 to 0.5 Å inwards, and two Se have formed a bond of 2.43 Å. At a charge of +1, with one unpaired electron and 89% of the atoms' spin on two Se, its 4 nearest Se (at first 2.46 Å away) move about 0.4 Å inwards, and two Se have formed a bond of 2.43 Å. At a charge of +2, its 4 nearest Se (at first 2.46 Å away) move about 0.45 Å inwards, and 4 atoms have between them formed 2 Se–Se bonds of 2.42 Å. At a charge of −1 the defect has the localised hole. It is shared by two Se, which close from 3.84 to 3.27 Å and hold 40% of its orbital each.", "At a charge of −1 the defect can capture an electron from the conduction-band bottom, which frees 0.74 eV. The atoms then move, by 4.3 amu^½ Å in mass-weighted distance, and give 0.51 eV to phonons, so the emission peaks at 0.23 eV. Of that relaxation, 0.08 eV is the correction for the cell's size, mostly for the ions' polarisation beyond it. The motion and its forces are only those within the cell. By the forces that set off that motion, the phonons' mean energy is 21 meV, and so the Huang–Rhys factor is 24. That makes the band 0.24 eV wide at half its height in the cold, and 0.39 eV at 300 K. The two states' parabolas cross 0.03 eV up, which is the classical barrier to capture without light. Any error in HSE06's gap passes into these energies. Stiff modes rule the phonons' mean energy, so the Huang–Rhys factor is a lower bound. By these energies so much of what the capture frees goes to phonons that it would hardly give light, so its peak and width are only for information. In our tests in GaN, this method's emission peaks were 0.15 to 0.9 eV too low.", "At a charge of 0 or above, the vacancy's holes can bond the anions around it in many ways. So further starting structures brought those anions together, or moved one towards the empty site. The most promising new structures, if any, were also relaxed in r²SCAN, and count where it finds them clearly lower. A still lower one isn't ruled out. The spin isn't settled, since with two unpaired electrons the charge of 0 lies only about 0.02 eV higher than with none.", "These numbers aren't settled, and are only for information. Counted from the valence-band top, the runs put the level (0/−1) at 0.72 eV.", "With the Fermi level less than 0.52 eV below the conduction-band bottom its energy is below zero, so it would form until it had pushed the Fermi level back.", "The charges +1 and 0 are stable by 0.09 eV at most, which is within this method's error, so they may not all be stable. Each charge's spin was chosen at a k-point that splits degenerate levels, and in PBEsol unless another came close there, so a higher one may be the true one.", "The remaining notes are on the crystal's structure and ground state.", "The crystal lies 9 meV per atom above another structure of this formula, one from the Materials Project in space group I-4."]}, "run_times": {"this_property": ["Our DFT code, r²SCAN single point (7 atoms, 54 k-points): 7 s on 4 vCPUs (Intel Xeon).", "Our DFT code, HSE06 single point with band energies, 2 runs (7 atoms, 54 k-points, bands at 1 k-point): 20 to 42 s each on 16 vCPUs.", "Our DFT code, r²SCAN single point with band energies (7 atoms, 108 k-points, bands at 4 k-points): 8 s on 4 vCPUs (Intel Xeon).", "Our DFT code, r²SCAN DFPT Γ-point phonons, permittivity and Born charges with their ground state (7 atoms, 5×5×5 k-mesh, further k-points of its own for the field's response): 29 s on 16 vCPUs (AMD EPYC).", "pydefect, finite-size charge corrections, 29 runs: 2 to 4 s each on 4 vCPUs (AMD EPYC), summing to 67 s.", "Its runs, timed or not, include those on the perfect crystal, and any on an element, but not those behind its hull of competing phases."]}}